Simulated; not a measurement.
{"material": "amorphous SiO₂/largely crystalline HfO₂ with an oxide layer of Li, at 3.6×10¹⁴ cations/cm²", "family": "thinner and thicker dipole layers between amorphous silica and largely crystalline hafnia", "design": {"dopant": "Li", "codopant": null, "share": 50, "cations": 4}, "added_cations_1e14_per_cm2": {"Li": 3.63}, "method": "Learned potentials made this structure. NEP89 quenched the two films, and PET-MAD relaxed them, and then, with every mass set to 25 u, melted the middle of the stack at 5000 K, held it at 3200 K for 4.5 ps, cooled it to 1400 K in 9 ps and then to 100 K, and relaxed it. r²SCAN at 500 eV (PAW, Γ point, dipole correction) then relaxed it for up to 12 steps, towards 0.12 eV/Å. Atoms tagged 0 stayed where the potentials put them, and those tagged 2 moved as one body. The undoped stacks' and crystalline oxides' values were calculated beforehand in the DFT code, with the same PAW files. A threshold shift is the vacuum step of a blank, which is the same stack with a layer of HfO₂, less this stack's. The blank's layer has as many cations as this one. What HSE06 adds to the blank is taken from a blank with eight. No cell was tested for whether bonds still join the silica to the hafnia.", "check_against_measurements": "At this dose the method failed its check. With La, Al and Y, mean shifts from the blank were 0.165 V off, where predicting no shift gives 0.166, though the three came out in the measured order. From the stack with no layer, which wasn't the check's zero, they were 0.05 V off. The measured values were interpolated or scaled from other doses, and the other elements and quantities are unchecked at this one. No measured shift was compared for Li.", "limits": "There is no silicon channel, gate metal or fixed charge, and the layer was put at the interface by hand. The potentials have no explicit long-range electrostatics. PET-MAD's energies favour large dipoles more than r²SCAN's do, so it probably exaggerates differences between layers. The slab's free faces can set its gap. The melt's height is fixed by an assumed volume for each oxide, which the added thickness mostly repeats.", "note": "This is one small glass. Its step scatters from glass to glass by 0.6 to 1.2 V, depending on the layer, so only the mean of many is a prediction. A state's shares are as the DFT code divides it among the atoms, and another division would give other shares.", "zero_of_the_shifts": "The blank only adds HfO₂ to HfO₂, which should shift nothing, yet its vacuum step lies 0.21 ± 0.05 V from that of the stack with no layer, for an unknown cause. So the zero of these shifts is unsure by about that much, and those from the blank were mostly more negative than the measured ones.", "threshold_shift_of_all_cells_V": {"mean": -0.721, "standard_error": 0.085, "cells": 127, "mean_from_the_stack_with_no_layer": -0.509}, "r2SCAN": {"vacuum_step_hafnia_less_silica_eV": -0.795, "slab_gap_eV": 4.141, "highest_filled_state_shares": {"O": 0.94, "Si": 0.04, "Hf": 0.0, "Li": 0.02}, "lowest_empty_state_shares": {"O": 0.39, "Si": 0.0, "Hf": 0.61, "Li": 0.0}, "threshold_shift_V": -1.196, "largest_force_left_eV_per_angstrom": 0.181, "dopants": {"Li": {"effective_coordination_number": 2.42, "oxygen_bond_angstrom": 1.875, "share_of_its_oxygens_on_Si": 0.5, "share_of_its_oxygens_on_Hf": 0.7}}, "Si_O_Si_bridges": 44, "oxygens_on_one_Si": 8, "O_O_bonds": 0}, "structure_from_the_learned_potentials": {"cell_angstrom": [10.5, 10.5, 26.0], "elements": "O O O Si O Si O Si O O O Si Si O Si O Si O O Si O O O Si Si O O O Si Si O Si O Si O Si O Si O Si O O Si O Si O O O O Si O O O O O O O O O O Si O Si O Si O O O O O Si O Hf Hf O Hf O O O O O O Hf O Hf Hf O Hf O Hf O O O O O Hf Hf Hf O O Hf O Hf O O O O Hf Hf O O O Hf O O O Hf O O Hf O O O Hf O O O O O O Hf O Hf O O O Hf O O Hf O O Hf O O O Li Li Li Li", "tags": "111010011010001111101001000000111001010101100100101101010011110010001110222112122122121111221112111212121121212122121122212221212111212212121221111111", "positions_angstrom": [[2.594, 5.988, 9.801], [3.507, 1.813, 11.644], [4.676, 0.478, 9.658], [3.048, 6.274, 8.262], [6.311, 6.454, 9.875], [3.704, 4.766, 5.797], [3.866, 1.414, 7.307], [2.854, 0.281, 11.402], [0.075, 8.093, 12.955], [5.513, 8.206, 5.182], [7.109, 5.172, 11.854], [8.765, 9.824, 6.115], [5.03, 0.634, 8.124], [2.208, 0.648, 5.358], [1.4, 7.454, 13.767], [6.717, 10.472, 11.378], [5.684, 7.484, 8.792], [8.538, 7.5, 11.238], [8.399, 1.541, 9.675], [8.962, 6.721, 6.306], [3.337, 4.441, 11.854], [8.94, 5.704, 7.586], [10.147, 10.12, 5.27], [2.25, 5.579, 11.361], [7.987, 1.631, 8.101], [7.657, 6.452, 5.335], [0.04, 3.918, 8.743], [5.44, 9.821, 7.232], [5.764, 9.775, 5.625], [8.961, 4.293, 8.382], [1.769, 0.201, 12.59], [5.426, 9.94, 10.682], [0.023, 0.46, 9.108], [3.611, 1.467, 5.707], [2.461, 5.691, 5.194], [7.052, 6.709, 11.318], [8.666, 0.412, 7.304], [9.747, 0.971, 10.355], [1.766, 6.825, 7.441], [1.057, 9.728, 9.025], [6.324, 6.992, 7.379], [7.98, 4.22, 9.689], [3.783, 3.205, 10.835], [6.371, 1.542, 8.174], [6.106, 6.777, 5.774], [9.504, 10.234, 11.426], [8.414, 3.063, 7.452], [5.112, 5.533, 5.371], [2.27, 10.374, 9.957], [1.471, 6.856, 5.832], [5.957, 8.835, 9.619], [0.589, 8.36, 9.628], [4.819, 0.511, 5.03], [0.836, 4.768, 11.136], [8.879, 8.308, 6.711], [5.349, 3.5, 10.455], [3.632, 4.993, 7.417], [3.628, 3.132, 5.384], [4.129, 9.73, 11.708], [0.131, 2.251, 10.912], [9.299, 8.69, 12.111], [6.194, 7.527, 12.398], [1.202, 9.896, 5.777], [1.726, 8.403, 5.297], [6.954, 3.809, 10.956], [1.096, 9.805, 7.381], [4.09, 7.516, 8.46], [7.354, 10.024, 5.298], [7.413, 2.618, 11.923], [2.475, 3.199, 9.775], [0.869, 3.473, 10.113], [10.402, 6.494, 5.564], [3.815, 9.531, 20.536], [9.072, 9.526, 20.548], [4.962, 0.778, 20.97], [2.193, 9.454, 16.59], [1.247, 6.321, 14.951], [0.036, 2.526, 19.151], [2.252, 8.653, 14.483], [5.288, 6.03, 19.151], [4.958, 4.281, 20.965], [6.629, 4.373, 17.325], [3.811, 6.028, 20.535], [7.818, 2.527, 18.965], [6.898, 7.929, 14.238], [1.153, 0.778, 19.433], [7.018, 2.693, 15.403], [2.539, 6.316, 16.744], [1.743, 2.205, 14.887], [5.44, 9.172, 16.699], [0.039, 9.528, 19.153], [7.813, 6.03, 18.964], [1.601, 4.371, 17.152], [9.218, 4.449, 16.597], [1.57, 0.791, 17.362], [1.148, 7.777, 19.429], [7.609, 0.878, 12.895], [2.424, 2.552, 16.796], [6.457, 7.59, 17.415], [2.522, 0.783, 20.909], [0.656, 0.665, 14.192], [10.215, 7.773, 20.963], [8.002, 6.096, 16.912], [4.958, 7.779, 20.966], [5.183, 8.464, 14.833], [6.155, 0.652, 17.239], [7.776, 0.779, 20.926], [5.33, 1.501, 15.462], [3.812, 2.528, 20.538], [0.234, 9.822, 15.656], [2.561, 6.025, 18.946], [9.228, 7.564, 16.814], [1.149, 4.276, 19.431], [2.567, 9.539, 18.948], [3.853, 0.099, 15.993], [5.293, 9.531, 19.156], [8.22, 2.763, 16.928], [6.06, 0.47, 13.976], [2.518, 4.28, 20.904], [9.07, 2.524, 20.548], [0.033, 6.025, 19.148], [1.257, 7.816, 17.359], [7.773, 7.779, 20.921], [6.403, 4.279, 19.447], [10.215, 4.275, 20.965], [7.444, 9.307, 15.765], [2.565, 2.526, 18.947], [9.168, 1.074, 16.993], [2.519, 7.78, 20.898], [8.258, 9.174, 13.268], [9.045, 9.577, 16.858], [4.311, 2.961, 16.623], [9.067, 6.024, 20.547], [9.418, 1.29, 13.764], [7.772, 4.278, 20.921], [7.822, 9.536, 18.965], [5.541, 4.444, 15.491], [10.219, 0.776, 20.968], [4.027, 5.611, 15.707], [6.407, 0.78, 19.45], [3.707, 8.071, 16.982], [5.292, 2.529, 19.157], [6.402, 7.78, 19.448], [7.002, 6.041, 15.081], [4.832, 3.119, 14.196], [2.187, 6.734, 12.468], [3.14, 2.986, 13.505], [0.314, 6.757, 9.056], [3.934, 9.087, 13.624], [0.285, 4.83, 15.692]]}, "structure_after_r2SCAN": {"cell_angstrom": [10.5, 10.5, 26.0], "elements": "O O O Si O Si O Si O O O Si Si O Si O Si O O Si O O O Si Si O O O Si Si O Si O Si O Si O Si O Si O O Si O Si O O O O Si O O O O O O O O O O Si O Si O Si O O O O O Si O Hf Hf O Hf O O O O O O Hf O Hf Hf O Hf O Hf O O O O O Hf Hf Hf O O Hf O Hf O O O O Hf Hf O O O Hf O O O Hf O O Hf O O O Hf O O O O O O Hf O Hf O O O Hf O O Hf O O Hf O O O Li Li Li Li", "tags": "111010011010001111101001000000111001010101100100101101010011110010001110222112122122121111221112111212121121212122121122212221212111212212121221111111", "positions_angstrom": [[2.523, 6.036, 9.773], [3.492, 1.839, 11.539], [4.661, 0.472, 9.645], [3.048, 6.274, 8.262], [6.24, 6.469, 9.901], [3.704, 4.766, 5.797], [3.866, 1.414, 7.307], [2.866, 0.298, 11.354], [-0.043, 8.157, 12.822], [5.513, 8.206, 5.182], [7.099, 5.236, 11.835], [8.765, 9.824, 6.115], [5.03, 0.634, 8.124], [2.208, 0.648, 5.358], [1.207, 7.481, 13.634], [6.739, 10.509, 11.285], [5.678, 7.489, 8.788], [8.456, 7.602, 11.154], [8.413, 1.572, 9.665], [8.962, 6.721, 6.306], [3.248, 4.49, 11.816], [8.94, 5.704, 7.586], [10.147, 10.12, 5.27], [2.177, 5.631, 11.321], [7.987, 1.631, 8.101], [7.657, 6.452, 5.335], [0.04, 3.918, 8.743], [5.44, 9.821, 7.232], [5.764, 9.775, 5.625], [8.961, 4.293, 8.382], [1.783, 0.246, 12.551], [5.423, 9.936, 10.664], [0.124, 0.64, 9.084], [3.611, 1.467, 5.707], [2.461, 5.691, 5.194], [7.009, 6.781, 11.329], [8.666, 0.412, 7.304], [9.769, 1.045, 10.339], [1.766, 6.825, 7.441], [1.013, 9.791, 9.014], [6.324, 6.992, 7.379], [7.944, 4.264, 9.656], [3.735, 3.262, 10.797], [6.371, 1.542, 8.174], [6.106, 6.777, 5.774], [9.569, 10.306, 11.383], [8.414, 3.063, 7.452], [5.112, 5.533, 5.371], [2.276, 10.31, 9.934], [1.471, 6.856, 5.832], [5.966, 8.85, 9.588], [0.41, 8.468, 9.588], [4.819, 0.511, 5.03], [0.768, 4.822, 11.119], [8.879, 8.308, 6.711], [5.262, 3.647, 10.369], [3.632, 4.993, 7.417], [3.628, 3.132, 5.384], [4.121, 9.732, 11.675], [0.108, 2.32, 10.973], [9.194, 8.8, 12.023], [6.2, 7.611, 12.422], [1.202, 9.896, 5.777], [1.726, 8.403, 5.297], [6.866, 3.918, 10.892], [1.096, 9.805, 7.381], [4.09, 7.516, 8.46], [7.354, 10.024, 5.298], [7.216, 2.68, 11.827], [2.425, 3.256, 9.747], [0.839, 3.513, 10.12], [10.402, 6.494, 5.564], [3.469, 9.748, 20.275], [8.726, 9.743, 20.287], [4.616, 0.995, 20.709], [1.919, 9.659, 16.393], [0.907, 6.32, 14.737], [-0.31, 2.743, 18.89], [2.092, 8.548, 14.476], [4.942, 6.247, 18.89], [4.612, 4.498, 20.704], [6.295, 4.538, 17.065], [3.465, 6.244, 20.274], [7.472, 2.743, 18.704], [6.899, 8.083, 14.284], [0.807, 0.995, 19.172], [6.719, 2.798, 15.112], [2.179, 6.548, 16.467], [1.432, 2.475, 14.64], [5.141, 9.389, 16.487], [-0.307, 9.744, 18.892], [7.467, 6.246, 18.703], [1.25, 4.591, 16.933], [8.893, 4.545, 16.386], [1.259, 1.01, 17.104], [0.802, 7.994, 19.168], [7.352, 1.009, 12.867], [2.078, 2.792, 16.568], [6.236, 7.819, 17.144], [2.176, 1.0, 20.648], [0.43, 0.909, 13.905], [9.869, 7.989, 20.702], [7.693, 6.181, 16.639], [4.612, 7.995, 20.706], [5.086, 8.566, 14.706], [5.789, 0.926, 17.023], [7.43, 0.995, 20.666], [4.983, 1.688, 15.191], [3.466, 2.744, 20.277], [0.029, 10.063, 15.335], [2.215, 6.241, 18.686], [8.615, 7.718, 15.802], [0.803, 4.493, 19.17], [2.221, 9.756, 18.687], [3.552, 0.22, 15.705], [4.947, 9.748, 18.895], [7.866, 2.864, 16.673], [5.659, 0.622, 13.713], [2.172, 4.496, 20.643], [8.724, 2.74, 20.287], [-0.313, 6.242, 18.887], [0.798, 8.05, 17.08], [7.427, 7.995, 20.66], [6.057, 4.495, 19.186], [9.869, 4.492, 20.705], [7.179, 9.779, 15.579], [2.219, 2.742, 18.686], [8.884, 1.202, 16.782], [2.173, 7.997, 20.638], [8.18, 9.329, 13.187], [8.847, 9.753, 16.546], [3.96, 3.132, 16.372], [8.721, 6.241, 20.286], [9.18, 1.542, 13.606], [7.426, 4.494, 20.66], [7.476, 9.752, 18.704], [5.186, 4.636, 15.252], [9.873, 0.992, 20.707], [3.667, 5.791, 15.488], [6.061, 0.996, 19.19], [3.397, 8.265, 16.855], [4.946, 2.745, 18.896], [6.056, 7.996, 19.187], [6.654, 6.082, 14.89], [4.515, 3.304, 13.96], [2.095, 6.811, 12.386], [2.794, 3.28, 13.399], [0.342, 6.836, 9.054], [3.767, 9.143, 13.576], [-0.049, 4.87, 15.416]]}, "run_times": ["melt and quench of 2 cells with the learned potential PET-MAD, 64 runs (150 atoms): 2,123 to 4,184 s each on 4 vCPUs (AMD EPYC, Intel Xeon).", "r²SCAN relaxation, 127 runs (150 atoms): 63 to 584 s each on 16 vCPUs (AMD EPYC, Intel Xeon).", "HSE06 single point, 4 runs (150 atoms): 293 to 664 s each on 16 vCPUs (AMD EPYC)."]}